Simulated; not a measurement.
{"material": "amorphous SiO₂/largely crystalline HfO₂ with an oxide layer of 75% Ge and 25% Pr", "family": "dipole layers between amorphous silica and largely crystalline hafnia", "design": {"dopant": "Ge", "codopant": "Pr", "share": 25}, "added_cations_1e14_per_cm2": {"Ge": 5.44, "Pr": 1.81}, "method": "Learned potentials made this structure. NEP89 quenched the two films, and PET-MAD relaxed them, and then, with every mass set to 25 u, melted the middle of the stack at 5000 K, held it at 3200 K for 4.5 ps, cooled it to 1400 K in 9 ps and then to 100 K, and relaxed it. r²SCAN in our DFT code at 500 eV (PAW, Γ point, dipole correction) then relaxed it for up to 12 steps, towards 0.12 eV/Å. Atoms tagged 0 stayed where the potentials put them, and those tagged 2 moved as one body. The undoped stacks' and crystalline oxides' values were calculated beforehand in our DFT code, with the same PAW files. A threshold shift is the vacuum step of a blank, which is the same stack with a layer of HfO₂, less this stack's. The learned potential is poor for open 4f shells, so it melted La in place of Pr, and only the DFT relaxation tells the two apart. There Pr is trivalent, with its 4f electrons held in the core, so their levels are left out of the gap.", "check_against_measurements": "This method missed its check: for six elements, differences between mean shifts were 0.32 V off, where 0.25 was allowed and predicting no change gives 0.44. That supports a large change's direction, and not its size. The other quantities are unchecked. No measured shift was compared for Ge. No measured shift was compared for Pr.", "limits": "There is no silicon channel, gate metal or fixed charge, and the layer was put at the interface by hand. The potentials have no explicit long-range electrostatics. PET-MAD's energies favour large dipoles more than r²SCAN's do, so it probably exaggerates differences between layers. The slab's free faces can set its gap. The melt's height is fixed by an assumed volume for each oxide, which the added thickness mostly repeats.", "note": "This is one small glass. Its step scatters from glass to glass by 0.6 to 1.2 V, depending on the layer, so only the mean of many is a prediction. A state's shares are as our DFT code divides it among the atoms, and another division would give other shares.", "caution": "Some of these results are doubtful; see the notes after them.", "zero_of_the_shifts": "The blank only adds HfO₂ to HfO₂, which should shift nothing, yet its vacuum step lies 0.26 ± 0.05 V from that of the stack with no layer, for an unknown cause. So the zero of these shifts is unsure by about that much, and those from the blank were mostly more negative than the measured ones. This layer's mean shift is negative from the blank and positive from the stack with no layer, so the calculation doesn't show which way it moves a threshold.", "threshold_shift_of_all_cells_V": {"mean": -0.194, "standard_error": 0.071, "cells": 126, "mean_from_the_stack_with_no_layer": 0.079}, "r2SCAN": {"vacuum_step_hafnia_less_silica_eV": -1.757, "slab_gap_eV": 3.807, "highest_filled_state_shares": {"O": 0.95, "Si": 0.0, "Hf": 0.03, "Ge": 0.02, "Pr": 0.0}, "lowest_empty_state_shares": {"O": 0.55, "Si": 0.01, "Hf": 0.2, "Ge": 0.22, "Pr": 0.02}, "threshold_shift_V": 0.361, "largest_force_left_eV_per_angstrom": 0.118, "dopants": {"Ge": {"effective_coordination_number": 4.06, "oxygen_bond_angstrom": 1.773, "share_of_its_oxygens_on_Si": 0.14, "share_of_its_oxygens_on_Hf": 0.62}, "Pr": {"effective_coordination_number": 4.55, "oxygen_bond_angstrom": 2.402, "share_of_its_oxygens_on_Si": 0.38, "share_of_its_oxygens_on_Hf": 0.25}}, "Si_O_Si_bridges": 44, "oxygens_on_one_Si": 8, "O_O_bonds": 0}, "structure_from_the_learned_potentials": {"cell_angstrom": [10.5, 10.5, 29.0], "elements": "O O Si O Si O O O O O Si Si O O O O O O O Si O O Si O O O O O Si O O O O Si O Si O Si O O Si O O O Si O O O Si O Si Si Si Si Si O O O O O O O O O Si Si Si Si O Si O Si O O O Hf O O O O O O O Hf Hf O O O O O Hf Hf O O O O O O Hf Hf O O Hf O Hf O O Hf Hf O Hf Hf O O Hf O Hf O O Hf O O O O O O Hf O Hf O O Hf O O O Hf O Hf Hf O O Hf Hf O Ge O Ge Pr Ge O Ge O O O O Ge Pr O O O O O O O O O Ge", "tags": "11101100100001111100010011001010101110101001101101000000001100000111111121221212111222211121221111211111122112211222122221212222112211121122211211111111111111111111111", "positions_angstrom": [[2.015, 3.56, 11.304], [0.02, 3.918, 9.511], [2.073, 0.612, 9.407], [2.556, 7.418, 8.595], [0.634, 2.954, 10.73], [8.404, 1.91, 10.899], [2.048, 0.667, 7.768], [3.734, 3.728, 5.835], [1.715, 9.56, 9.711], [0.396, 8.59, 7.551], [4.088, 7.032, 8.245], [5.14, 9.681, 6.716], [4.251, 5.845, 7.158], [1.871, 6.702, 14.181], [4.838, 0.184, 12.099], [7.758, 4.037, 12.31], [0.103, 7.533, 9.833], [0.976, 5.987, 11.681], [7.866, 5.01, 7.446], [4.957, 4.532, 6.519], [5.914, 10.472, 7.918], [8.136, 0.035, 9.262], [1.022, 4.642, 8.409], [4.654, 8.32, 7.455], [6.023, 1.515, 10.048], [6.426, 8.689, 9.998], [7.579, 8.41, 7.746], [7.849, 2.363, 8.185], [8.67, 2.682, 12.275], [9.134, 9.117, 5.674], [8.223, 1.886, 13.613], [1.551, 3.405, 7.497], [7.133, 4.302, 9.806], [1.189, 8.236, 8.899], [7.171, 9.609, 12.49], [10.21, 6.87, 11.243], [4.96, 8.103, 12.022], [7.139, 3.821, 8.265], [3.565, 5.664, 11.822], [9.204, 5.132, 5.303], [2.268, 5.152, 11.075], [6.347, 9.361, 5.64], [3.873, 10.435, 6.043], [2.191, 5.194, 9.411], [5.569, 9.448, 12.779], [7.524, 7.031, 5.559], [6.554, 6.278, 11.462], [0.881, 1.502, 10.068], [2.306, 0.413, 6.185], [3.461, 1.136, 10.095], [7.704, 5.474, 5.897], [7.001, 9.549, 8.741], [0.225, 5.644, 5.69], [2.143, 3.384, 5.955], [7.676, 8.526, 6.121], [5.615, 3.677, 7.736], [6.231, 4.824, 5.491], [2.024, 1.841, 5.451], [4.864, 6.686, 9.591], [10.238, 2.975, 12.102], [0.423, 7.21, 5.234], [0.58, 5.734, 7.284], [1.295, 9.807, 5.519], [1.266, 4.502, 5.126], [0.193, 8.676, 5.959], [5.706, 7.436, 10.722], [7.61, 5.116, 11.1], [7.576, 1.514, 9.594], [8.99, 5.883, 10.903], [8.524, 0.86, 14.904], [4.841, 2.675, 12.13], [4.747, 1.467, 11.073], [9.218, 6.832, 22.04], [1.092, 10.496, 16.202], [7.468, 9.585, 23.813], [5.721, 8.296, 23.433], [4.07, 0.314, 20.132], [2.222, 4.312, 21.85], [5.875, 0.375, 18.246], [3.972, 1.902, 23.872], [2.341, 5.891, 18.453], [3.95, 2.965, 19.849], [9.725, 10.016, 17.876], [9.224, 3.053, 23.438], [0.47, 0.468, 22.339], [5.726, 4.304, 21.853], [0.474, 1.902, 23.867], [2.172, 0.809, 18.408], [9.182, 5.11, 18.194], [7.518, 0.282, 20.095], [9.219, 8.297, 23.432], [9.136, 9.384, 19.784], [3.965, 9.586, 23.807], [7.469, 7.144, 23.86], [7.372, 2.959, 20.19], [2.98, 3.425, 17.577], [3.996, 5.433, 20.284], [7.378, 8.261, 20.009], [7.47, 5.713, 22.333], [5.346, 9.93, 16.245], [0.408, 10.405, 20.247], [0.587, 3.025, 19.018], [5.695, 9.372, 19.7], [8.839, 2.034, 18.439], [2.319, 9.754, 19.711], [3.967, 7.146, 23.859], [3.97, 4.341, 23.805], [2.366, 4.239, 19.668], [0.133, 1.39, 17.562], [0.465, 9.587, 23.804], [3.968, 5.715, 22.333], [7.505, 6.746, 18.53], [7.489, 5.452, 20.181], [7.474, 1.9, 23.874], [3.97, 0.468, 22.345], [0.472, 4.343, 23.801], [4.126, 7.14, 17.95], [5.724, 9.555, 21.855], [2.22, 6.834, 22.035], [5.724, 3.05, 23.44], [2.223, 1.582, 22.051], [9.746, 8.014, 12.324], [5.72, 6.828, 22.043], [3.909, 8.326, 19.647], [2.217, 9.558, 21.849], [9.222, 4.307, 21.85], [2.223, 3.054, 23.436], [5.723, 1.579, 22.058], [4.035, 1.688, 18.223], [5.687, 5.759, 18.334], [9.22, 1.583, 22.054], [7.471, 0.465, 22.346], [0.447, 5.355, 20.16], [9.501, 7.588, 18.984], [0.142, 7.474, 16.367], [2.219, 8.298, 23.429], [9.559, 1.629, 15.882], [5.674, 4.28, 19.75], [0.469, 5.717, 22.328], [7.474, 4.341, 23.808], [9.214, 9.558, 21.853], [9.269, 3.844, 19.713], [0.359, 6.284, 18.274], [0.47, 7.147, 23.855], [2.858, 4.553, 16.237], [6.475, 4.951, 14.702], [0.581, 9.091, 16.974], [5.481, 2.772, 14.298], [7.152, 1.703, 18.915], [7.843, 6.751, 16.576], [7.798, 6.047, 15.009], [1.078, 5.008, 16.304], [1.443, 8.402, 18.383], [6.01, 8.28, 17.921], [3.837, 8.755, 16.795], [8.461, 8.721, 13.285], [4.142, 6.411, 13.84], [5.92, 2.839, 18.179], [7.035, 0.603, 15.505], [9.485, 5.614, 14.512], [3.777, 6.046, 16.263], [7.483, 7.445, 13.963], [4.386, 1.155, 16.238], [5.16, 9.226, 14.324], [3.524, 3.957, 14.744], [9.162, 9.921, 14.365], [0.526, 6.207, 15.063]]}, "structure_after_r2SCAN": {"cell_angstrom": [10.5, 10.5, 29.0], "elements": "O O Si O Si O O O O O Si Si O O O O O O O Si O O Si O O O O O Si O O O O Si O Si O Si O O Si O O O Si O O O Si O Si Si Si Si Si O O O O O O O O O Si Si Si Si O Si O Si O O O Hf O O O O O O O Hf Hf O O O O O Hf Hf O O O O O O Hf Hf O O Hf O Hf O O Hf Hf O Hf Hf O O Hf O Hf O O Hf O O O O O O Hf O Hf O O Hf O O O Hf O Hf Hf O O Hf Hf O Ge O Ge Pr Ge O Ge O O O O Ge Pr O O O O O O O O O Ge", "tags": "11101100100001111100010011001010101110101001101101000000001100000111111121221212111222211121221111211111122112211222122221212222112211121122211211111111111111111111111", "positions_angstrom": [[2.027, 3.534, 11.279], [0.017, 3.919, 9.508], [2.066, 0.602, 9.401], [2.556, 7.418, 8.595], [0.637, 2.944, 10.712], [8.41, 1.938, 10.857], [2.048, 0.667, 7.768], [3.734, 3.728, 5.835], [1.701, 9.556, 9.717], [0.396, 8.59, 7.551], [4.088, 7.032, 8.245], [5.14, 9.681, 6.716], [4.251, 5.845, 7.158], [1.951, 6.768, 14.069], [4.865, 0.199, 12.093], [7.777, 4.05, 12.288], [0.116, 7.487, 9.803], [0.98, 5.931, 11.661], [7.866, 5.01, 7.446], [4.957, 4.532, 6.519], [5.914, 10.472, 7.918], [8.141, 0.026, 9.262], [1.022, 4.642, 8.409], [4.654, 8.32, 7.455], [6.026, 1.49, 10.024], [6.427, 8.682, 9.985], [7.579, 8.41, 7.746], [7.849, 2.363, 8.185], [8.676, 2.696, 12.232], [9.134, 9.117, 5.674], [8.185, 1.886, 13.546], [1.551, 3.405, 7.497], [7.12, 4.311, 9.797], [1.189, 8.236, 8.899], [7.201, 9.608, 12.404], [10.233, 6.833, 11.212], [4.951, 8.107, 11.958], [7.139, 3.821, 8.265], [3.594, 5.642, 11.752], [9.204, 5.132, 5.303], [2.287, 5.123, 11.048], [6.347, 9.361, 5.64], [3.873, 10.435, 6.043], [2.201, 5.183, 9.393], [5.604, 9.434, 12.701], [7.524, 7.031, 5.559], [6.561, 6.284, 11.455], [0.874, 1.493, 10.054], [2.306, 0.413, 6.185], [3.457, 1.109, 10.091], [7.704, 5.474, 5.897], [7.001, 9.549, 8.741], [0.225, 5.644, 5.69], [2.143, 3.384, 5.955], [7.676, 8.526, 6.121], [5.615, 3.677, 7.736], [6.231, 4.824, 5.491], [2.024, 1.841, 5.451], [4.89, 6.655, 9.561], [10.249, 2.962, 12.089], [0.423, 7.21, 5.234], [0.58, 5.734, 7.284], [1.295, 9.807, 5.519], [1.266, 4.502, 5.126], [0.193, 8.676, 5.959], [5.713, 7.419, 10.684], [7.614, 5.123, 11.08], [7.576, 1.506, 9.574], [8.991, 5.88, 10.872], [8.587, 0.848, 14.791], [4.857, 2.692, 12.062], [4.75, 1.462, 11.042], [9.32, 6.756, 21.842], [1.174, 10.488, 16.014], [7.57, 9.508, 23.615], [5.823, 8.219, 23.236], [4.161, 0.264, 19.942], [2.324, 4.236, 21.652], [5.955, 0.362, 18.095], [4.074, 1.826, 23.674], [2.414, 5.862, 18.279], [4.036, 2.929, 19.642], [9.819, 9.986, 17.685], [9.326, 2.977, 23.24], [0.572, 0.392, 22.141], [5.828, 4.227, 21.655], [0.576, 1.826, 23.669], [2.269, 0.772, 18.218], [9.267, 5.074, 18.007], [7.617, 0.232, 19.905], [9.321, 8.22, 23.234], [9.229, 9.345, 19.588], [4.067, 9.51, 23.61], [7.571, 7.068, 23.662], [7.455, 2.899, 20.013], [3.046, 3.406, 17.377], [4.088, 5.382, 20.089], [7.47, 8.218, 19.828], [7.572, 5.637, 22.135], [5.432, 9.898, 16.119], [0.511, 10.349, 20.056], [0.678, 2.995, 18.832], [5.786, 9.326, 19.52], [8.937, 1.981, 18.27], [2.415, 9.705, 19.503], [4.069, 7.07, 23.661], [4.072, 4.265, 23.607], [2.442, 4.204, 19.476], [0.229, 1.375, 17.368], [0.568, 9.511, 23.606], [4.07, 5.639, 22.135], [7.602, 6.705, 18.357], [7.6, 5.383, 19.985], [7.576, 1.824, 23.676], [4.073, 0.392, 22.148], [0.574, 4.266, 23.603], [4.201, 7.12, 17.802], [5.826, 9.478, 21.657], [2.323, 6.758, 21.838], [5.826, 2.974, 23.242], [2.325, 1.506, 21.853], [9.802, 8.002, 12.276], [5.822, 6.752, 21.845], [4.003, 8.274, 19.509], [2.32, 9.482, 21.652], [9.324, 4.231, 21.652], [2.325, 2.978, 23.238], [5.825, 1.503, 21.86], [4.108, 1.668, 18.028], [5.775, 5.745, 18.18], [9.323, 1.506, 21.856], [7.574, 0.389, 22.148], [0.532, 5.308, 19.966], [9.599, 7.556, 18.801], [0.164, 7.47, 16.177], [2.321, 8.222, 23.231], [9.639, 1.65, 15.716], [5.766, 4.231, 19.552], [0.571, 5.641, 22.13], [7.577, 4.264, 23.61], [9.316, 9.481, 21.655], [9.349, 3.804, 19.52], [0.437, 6.251, 18.066], [0.572, 7.07, 23.657], [2.899, 4.562, 16.058], [6.477, 4.98, 14.561], [0.664, 9.072, 16.775], [5.514, 2.745, 14.213], [7.238, 1.661, 18.725], [7.924, 6.696, 16.414], [7.848, 6.023, 14.841], [1.128, 5.016, 16.117], [1.526, 8.366, 18.181], [6.1, 8.26, 17.732], [3.887, 8.799, 16.73], [8.504, 8.73, 13.191], [4.236, 6.408, 13.734], [6.024, 2.82, 17.98], [7.136, 0.535, 15.439], [9.534, 5.614, 14.314], [3.836, 6.05, 16.116], [7.521, 7.466, 13.872], [4.507, 1.158, 16.045], [5.23, 9.153, 14.245], [3.584, 3.984, 14.576], [9.241, 9.94, 14.225], [0.578, 6.226, 14.865]]}, "notes_on_the_results": {"known_limit": "Where our DFT code holds a lanthanide's 4f shell in the core, it uses pslibrary's PAW files with an added f projector. That projector was set by agreement with VASP, so a repeat in VASP isn't wholly independent. "}, "run_times": ["melt and quench of 2 cells with the learned potential PET-MAD, 64 runs (167 atoms): 2,354 to 7,652 s each on 4 vCPUs (AMD EPYC, Intel Xeon).", "r²SCAN relaxation in our DFT code, 128 runs (167 atoms): 115 to 1,089 s each on 16 vCPUs (AMD EPYC, Intel Xeon).", "HSE06 single point in our DFT code, 4 runs (167 atoms): 449 to 905 s each on 16 vCPUs (AMD EPYC, Intel Xeon)."]}